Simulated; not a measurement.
{"formula": "Ba4RhIn", "space_group": "C2/c", "property": "plasma frequency and Fermi velocity", "method": {"name": "r²SCAN", "program": "The DFT code and BoltzTraP2 26.3.1", "known_error": "In our tests on 28 metals, its plasma frequencies missed the measured ones by 13% in the median and were mostly too high, most of all in the magnets Fe and FeSn, at 1.7 and 2.6 times the measured."}, "notes": ["BoltzTraP2 interpolated the bands from 979 irreducible k-points. The sums over the Fermi surface are at 300 K, without spin–orbit coupling. The plasma frequency is Drude's, unscreened. All electrons are taken to have one mean free path λ, which isn't calculated. Correlations that make electrons heavier are left out.", "These are the figures of the magnetic order that is given, and can change much with that order."], "caution": "The crystal's structure or ground state is in some doubt; see the notes after the results.", "structure": {"cell": {"a": 9.969, "b": 14.764, "c": 6.892, "beta": 108.68}, "sites": [["Ba", "8f", 0.1092, 0.1592, 0.0476], ["Ba", "8f", 0.2066, 0.423, 0.3763], ["Rh", "4e", 0, 0, 0.25], ["In", "4e", 0, 0.6319, 0.25]], "relaxed_in": "r²SCAN", "starting_structure": "a calculated one from the Alexandria database"}, "values": {"plasma_frequency_eV": 1.77, "rms_fermi_velocity_1e5_m_per_s": 3.04, "resistivity_times_mean_free_path_1e-16_ohm_m2": 53.7, "lowest_plasma_frequency_eV": 1.26, "highest_plasma_frequency_eV": 2.43, "resistivity_times_mean_free_path_along_best_axis_1e-16_ohm_m2": 33.7, "resistivity_times_mean_free_path_along_worst_axis_1e-16_ohm_m2": 78.8, "spin_polarisation_of_current_percent": 20}, "ground_state": {"method": "r²SCAN", "program": "dft", "energy_above_hull_meV_per_atom": 25, "magnetic_order": "ferromagnetic", "kind_of_order_is_decided_in_this_method": false}, "notes_on_the_results": {"notes": ["The plasma frequency is 2.43 eV at 5° from c, 1.36 along b and 1.26 at 5° from the normal to the bc plane, with a root mean square of 1.77.", "The resistivity times λ is 33.7 × 10⁻¹⁶ Ω m² at 7° from c, 74.0 along b and 78.8 at 7° from the normal to the bc plane, with a harmonic mean of 53.7.", "The mean plasma frequency is 1.37 eV for the majority spin and 1.11 eV for the minority spin, which add in squares. In these sums the two spins have 0.37 and 0.15 states per eV and atom, with root-mean-square velocities of 2.79 and 3.61 × 10⁵ m/s. With one relaxation time, the current's spin polarisation is 20%, in favour of the majority spin.", "The remaining notes are on the crystal's structure and ground state.", "The magnetic order is undecided, since no order with opposed spins was tried. DFT often gives a metal weak moments that the real one lacks, so this one's may not be real."]}, "run_times": {"this_property": ["r²SCAN single point with band energies, 8 runs (12 atoms, 200 k-points, spin-polarised): from 66 s (bands at 53 k-points) to 2.2 min (bands at 490 k-points) on 16 vCPUs (AMD EPYC), summing to 13 min.", "BoltzTraP2, band interpolation and Boltzmann transport, 4 runs (12 atoms, 14 bands): from 5 s (53 irreducible k-points) to 9 s (979 irreducible k-points) on 4 vCPUs (AMD EPYC), summing to 24 s.", "Together these used 3.6 vCPU-hours."]}}